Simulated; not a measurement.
{"formula": "Na3SrEu2Bi3", "space_group": "Amm2", "property": "Bader charges", "method": {"name": "r²SCAN+rVV10, with Bader's analysis of the density", "program": "our DFT code", "known_error": "In our tests on over 100 crystals, our DFT code's and VASP's mean charges of an element differed by 0.01 e in the median, and by about 0.3 e at most, in perchlorates, where our DFT code's match a calculation with all the electrons."}, "notes": ["Sites are numbered by element in the order of the structure's list, and are given only where an element's atoms differ by 0.05 e or more.", "A Bader charge is not an oxidation state: in a salt it's usually smaller, and in an alloy it also counts how the atoms share the space.", "Our own script averages the atoms' charges, and gives any maximum of the density on a bond between two like atoms of a non-metal or metalloid to those atoms.", "The values leave out spin–orbit coupling.", "The remaining notes are on the crystal's structure and ground state.", "r²SCAN can make the volume of a compound of divalent Eu 5% too small.", "r²SCAN puts europium's filled 4f states too high, so the real gap may be much wider than r²SCAN's.", "The ground state's two gaps alone don't show whether spin–orbit coupling has inverted the bands.", "With spin–orbit coupling a gap in r²SCAN+rVV10 is usually too narrow, unless the bands are inverted, so it needn't be nearer the real one than the gap without.", "r²SCAN+rVV10 can choose the wrong magnetic order, or give one to a crystal that really has none."], "values": {"mean_charges_e": {"Na": 0.77, "Sr": 1.36, "Eu": 1.23, "Bi": -2.04}, "charges_of_unlike_sites_e": {"Bi1": -2.1, "Bi2": -2.01}, "mean_basin_volumes_Å3": {"Na": 10.4, "Sr": 23.4, "Eu": 26.2, "Bi": 60.5}}, "structure": {"cell": {"a": 4.893, "b": 14.349, "c": 8.219}, "sites": [["Na", "2a", 0, 0, 0], ["Na", "4d", 0, 0.1205, 0.3627], ["Sr", "2b", 0.5, 0, 0.6634], ["Eu", "4e", 0.5, 0.2091, 0.0348], ["Bi", "2b", 0.5, 0, 0.238], ["Bi", "4d", 0, 0.1687, 0.7439]], "relaxed_in": "r²SCAN+rVV10", "starting_structure": "a calculated one from the Open Quantum Materials Database"}, "ground_state": {"method": "r²SCAN+rVV10", "program": "our DFT code", "energy_above_hull_meV_per_atom": 2, "magnetic_order": "antiferromagnetic"}, "run_times": {"this_property": ["Our DFT code, r²SCAN+rVV10 single point with Bader charges (18 atoms, 160 k-points, spin-polarised): 87 s on 16 vCPUs (Intel Xeon)."]}}